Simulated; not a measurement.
{"formula": "Cu2O", "space_group": "Pn-3m", "property": "a dopant's or impurity's charge states, levels and formation energy", "of": {"defect": "interstitial Al"}, "series": ["Guests between the atoms in Cu2O (Pn-3m)", "Al between the atoms in different crystals"], "results": {"r²SCAN": {"method": {"name": "r²SCAN supercell at one k-point, searched from several starting structures in PBEsol, corrected for its size, and set against HSE06's band edges", "program": "VASP 6.6.1 for the supercells and the alignment of the band edges, and our DFT code for the host's permittivities, gap in HSE06 and competing phases, with our own scripts for the search, the relaxations and the size correction", "known_error": "As it's run here, against 10 measured levels of interstitials (all in Si or Ge), this method was 0.08 eV off on average, or 7% of the gap (18% at worst), where guessing mid-gap is 27% off. Any that it didn't find in the gap (2) count as at its edge. That passed our mark. The tests of the method as it's run here weren't blind: the calculation, and our rules for which values count, were refined after results on those cases had been seen, though nothing was fitted to them. Formation energies were checked only for 8 interstitial 3d metals in Si, and were 0.43 eV (16%) from measured ones on average, and mostly too low.", "formation_energies": "They are VASP's, and aren't shifted to our DFT code's, since no repeat in that code gave one. Only one of the host's elements is set by our DFT code's formation energy of the host. VASP's PAW files here are lighter, and on 247 binary compounds such files' formation energies differed from our DFT code's by 2% on average, but by up to 0.6 eV an ion in oxides."}, "values": {"stable_charges": null, "transition_levels": null, "formation_energy_with_fermi_level_at_valence_band_top_eV": null, "formation_energy_with_fermi_level_in_mid_gap_eV": null}}, "HSE06": {"method": {"name": "HSE06 supercell at one k-point, with the atoms relaxed from where r²SCAN left them after a search in PBEsol, and also from where the other hybrid did, and corrected for its size", "program": "Our DFT code, after the semilocal runs in VASP 6.6.1, with our own scripts for the search, the relaxations and the size correction", "known_error": "As it's run here, against 9 measured levels of interstitials (all in Si or Ge), this method was 0.13 eV off on average, or 12% of the gap (28% at worst), where guessing mid-gap is 26% off. Any that it didn't find in the gap (2) count as at its edge. That missed our pass mark, since it lacked over a fifth of the levels. It gave no value for 1 more. The tests of the method as it's run here weren't blind: the calculation, and our rules for which values count, were refined after results on those cases had been seen, though nothing was fitted to them."}, "values": {"stable_charges": null, "transition_levels": null}}, "DD-RSH-CAM": {"method": {"name": "DD-RSH-CAM supercell at one k-point, with the atoms relaxed from where r²SCAN left them after a search in PBEsol, and also from where the other hybrid did, and corrected for its size", "program": "Our DFT code, after the semilocal runs in VASP 6.6.1, with our own scripts for the search, the relaxations and the size correction", "known_error": "As it's run here, against 9 measured levels of interstitials (all in Si or Ge), this method was 0.23 eV off on average, or 20% of the gap (54% at worst), and mostly too high, where guessing mid-gap is 26% off. Any that it didn't find in the gap (2) count as at its edge. That missed our pass mark, since it lacked over a fifth of the levels. It gave no value for 1 more. The tests of the method as it's run here weren't blind: the calculation, and our rules for which values count, were refined after results on those cases had been seen, though nothing was fitted to them."}, "values": {"stable_charges": null, "transition_levels": null}}}, "agreement": "No functional gave this defect settled charges or levels, so there are none to compare.", "explaining_quantities": {"about": "These are for the first supercell, and the charges that came out stable, except those whose energy is only an estimate. Each functional relaxes from the last one's structure, and stops once it's predicted to gain under 8 meV more (16 in r²SCAN, after its first step), so distances may be a few hundredths of an Å off its own minimum, or still the last one's. One k-point can split bonds that should be equal, by as much as 6% for a soft centre in a narrow gap, and so a splitting of that size doesn't show a real distortion. A guest's move off its site may be false too. Orbitals are Kohn–Sham ones at the supercell's one k-point, which misses the band edges, and count from that functional's own valence-band top with no correction for the cell's charge, so they aren't transition levels. The nearest atoms needn't all be bonded.", "host_band_edges_on_r²SCAN's_structure_with_the_mean_potentials_aligned": {"r²SCAN": {"valence_band_top_eV": 0.0, "conduction_band_bottom_eV": 0.79}, "HSE06": {"valence_band_top_eV": -0.82, "conduction_band_bottom_eV": 1.21}}, "r²SCAN": {"moments_and_shares": "within VASP's atomic spheres", "by_charge": {"+3": {"is_settled": false, "nearest_atoms_Å": {"O": [1.8, 1.8, 1.81], "Cu": [2.53]}, "largest_move_of_a_host_atom_Å": 1.39, "the_cell's_moment_μB": 0, "highest_filled_orbital": {"eV": -0.29, "percent_on_the_guest": 0}, "lowest_empty_orbital": {"eV": 0.24, "percent_on_the_guest": 4}}, "+1": {"is_settled": false, "nearest_atoms_Å": {"O": [1.78, 1.85], "Cu": [2.3, 2.59]}, "largest_move_of_a_host_atom_Å": 0.97, "the_cell's_moment_μB": 0, "highest_filled_orbital": {"eV": 0.06, "percent_on_the_guest": 5}, "lowest_empty_orbital": {"eV": 1.11, "percent_on_the_guest": 1}}}}, "HSE06": {"moments_and_shares": "Hirshfeld's and Voronoi's, in our DFT code", "by_charge": {"+3": {"is_settled": false, "nearest_atoms_Å": {"O": [1.81, 1.82, 1.84, 1.85]}, "largest_move_of_a_host_atom_Å": 1.53, "the_cell's_moment_μB": 0, "highest_filled_orbital": {"eV": -0.28, "percent_on_the_guest": 0}, "lowest_empty_orbital": {"eV": 1.64, "percent_on_the_guest": 3}}, "+1": {"is_settled": false, "nearest_atoms_Å": {"O": [1.76, 1.87], "Cu": [2.24, 2.57]}, "largest_move_of_a_host_atom_Å": 0.93, "the_cell's_moment_μB": 0, "highest_filled_orbital": {"eV": 0.2, "percent_on_the_guest": 12}, "lowest_empty_orbital": {"eV": 2.32, "percent_on_the_guest": 4}}}}, "DD-RSH-CAM": {"moments_and_shares": "Hirshfeld's and Voronoi's, in our DFT code", "by_charge": {"+3": {"is_settled": false, "nearest_atoms_Å": {"O": [1.79, 1.8, 1.82, 1.83]}, "largest_move_of_a_host_atom_Å": 1.53, "the_cell's_moment_μB": 0, "highest_filled_orbital": {"eV": -0.15, "percent_on_the_guest": 0}, "lowest_empty_orbital": {"eV": 2.04, "percent_on_the_guest": 2}}, "+2": {"is_settled": false, "nearest_atoms_Å": {"O": [1.75, 1.79], "Cu": [2.32, 2.57]}, "largest_move_of_a_host_atom_Å": 0.97, "the_cell's_moment_μB": 1, "moment_on_the_guest_μB": 0.05, "highest_filled_orbital": {"eV": 0.66, "percent_on_the_guest": 2}, "lowest_empty_orbital": {"eV": 2.34, "percent_on_the_guest": 12}}, "+1": {"is_settled": false, "nearest_atoms_Å": {"O": [1.74, 1.83], "Cu": [2.26, 2.57]}, "largest_move_of_a_host_atom_Å": 0.94, "the_cell's_moment_μB": 0, "highest_filled_orbital": {"eV": 0.36, "percent_on_the_guest": 15}, "lowest_empty_orbital": {"eV": 2.75, "percent_on_the_guest": 4}}}}}, "structure": {"host": {"relaxed_in": "r²SCAN", "relaxed_by": "our DFT code", "origin_choice": 2, "cell": {"a": 4.247}, "sites": [["Cu", "4b", 0, 0, 0], ["O", "2a", 0.25, 0.25, 0.25]], "starting_structure": "a measured one from the Crystallography Open Database"}, "defect_in_r²SCAN": {"supercell_vectors_Å": [[0.0, -4.247, -8.493], [-8.493, 0.0, 4.247], [-4.247, 8.493, 0.0]], "the_16_nearest_atoms_from_the_guest_by_charge_Å": {"+3, not settled": [["O", 0.01, 1.56, 0.89], ["O", 1.57, -0.17, -0.87], ["O", -1.59, -0.02, -0.86], ["Cu", -1.3, -2.17, 0.05], ["Cu", -1.08, 0.74, 2.26], ["Cu", 1.03, -1.34, 2.0], ["Cu", 1.91, 1.87, -0.11], ["Cu", -1.05, 1.02, -2.37], ["Cu", 1.05, -1.41, -2.25], ["O", 0.1, -2.68, 1.19], ["Cu", -0.98, 2.89, -0.07], ["Cu", -3.04, 0.76, 0.13], ["Cu", 2.92, -1.28, -0.08], ["Cu", -2.63, -1.24, -1.87], ["O", 2.13, -0.1, 2.81], ["Cu", 0.99, 2.75, 2.07]], "+1, not settled": [["O", -0.29, -1.37, -1.1], ["O", -1.55, 0.57, 0.84], ["Cu", 2.29, -0.13, -0.15], ["Cu", -0.79, -0.19, 2.46], ["Cu", -0.99, 2.47, 0.17], ["Cu", -1.19, -0.36, -2.37], ["Cu", -1.08, -2.65, -0.04], ["Cu", 1.37, 1.68, -2.06], ["Cu", -3.04, -0.23, -0.02], ["Cu", 1.36, -2.05, -1.8], ["O", 2.58, 1.18, 1.32], ["O", 0.31, 2.89, -1.16], ["Cu", 1.28, 2.09, 2.22], ["Cu", 1.4, -2.11, 2.18], ["O", 0.43, -1.18, 3.45], ["Cu", -2.64, 1.67, 1.95]]}}}, "notes": {"on all the methods": ["Charges from +3 to +1 were calculated, in a supercell of 54 atoms whose images lie 9.5 Å apart. There, at one mean-value k-point, away from Γ, VASP relaxed nine defect structures with PBEsol, and then, with r²SCAN, the best at each charge that the defect held. A relaxation stops, often at its first step in the second functional, once it is predicted to gain under 4 meV more in the first or 8 meV in the second (16 after its first step), and that gain is counted. One that runs out of steps may have up to 50 meV left. The size correction (after Kumagai and Oba) uses a static permittivity of 9.2.", "Only its likeliest places were calculated, so a lower one may have been missed.", "A guest that takes a host atom's site, and leaves that atom between the others, can count as this defect too, but the search often misses such forms. The values aren't compared with those of the two as separate defects, which may cost less.", "Only the nearest neighbours are listed, so longer bonds may be left out.", "Every value leaves out spin–orbit coupling, which in r²SCAN narrows the host's gap by 0.09 eV (11%).", "The host was relaxed with its symmetry kept. On a coarser k-mesh that both codes took, VASP's gap with the supercell's PAW files differs from our DFT code's in HSE06 by +0.007 eV (+0.4%), and in DD-RSH-CAM by +0.018 eV (+0.8%).", "DD-RSH-CAM's share of exact exchange comes from the electronic permittivity in r²SCAN, and wasn't made self-consistent. Fitted to the screening in the random-phase approximation on r²SCAN's bands, its inverse range is 1.37 Å⁻¹.", "The search can miss a lower structure. In the quickest 59 settled defects of a random sample, twelve further random starting structures at each charge that they held lowered the least energy at some Fermi level by over 0.1 eV in 8, in r²SCAN's first supercell, and by up to 1.3 eV (26% of that gap). This record's search had no such random structures.", "To scale any error here, 0.1 eV is 4.9% of this crystal's gap in HSE06. The tests and other runs of ours that the methods' notes cite mostly used earlier builds of the programs."], "on r²SCAN": ["The band edges are HSE06's, by our DFT code, 2.0 eV apart, with the top placed by VASP. Aligned by the mean electrostatic potential, HSE06's valence-band top lies 0.82 eV below r²SCAN's, and its conduction-band bottom 0.42 eV above r²SCAN's, whose gap is 0.79 eV with the supercell's settings. Unless it is said below, a deep level stays put while those edges move, so its depth changes by that edge's shift.", "The defect's levels aren't settled, since at a charge of +2 a rearrangement reached the far half of the cell. Started from the same rearrangement, the perfect supercell gains nothing that matters in PBEsol, so the rearrangement is the defect's own, and reaches too far for this cell.", "The study goes on without counting those runs of the defect, so none of the numbers below is settled. As the Fermi level rises through the gap, the defect's charge goes from +3 to +1, then 0. (+3/+1) lies 0.50 eV above the valence-band top and 1.53 eV below the conduction-band bottom. It takes more than one electron at once (negative U), and there the charge +2 lies 0.15 eV higher. (+1/0) is shallow: no deeper state of its electron was found, and a hydrogen-like model with a calculated band mass of 0.92 free-electron masses binds it by roughly 0.15 eV. But one of the defect's orbitals is on the border between those that move with their band edge and those that don't, which leaves its level (+3/+1) unsettled.", "At a charge of +3, it has 3 O at 1.80 Å, and one Cu atom has moved 1.4 Å away from it. At a charge of +1, it has 2 O at 1.78 to 1.85 Å, and one Cu atom has moved 1.0 Å away from it.", "Formation energy, not settled: 7.14 eV with the Fermi level in mid-gap (5.13 eV at the valence-band top and 8.01 eV at the conduction-band bottom), under the conditions of growth that favour the defect most, with a chemical potential, counted from the element at 0 K, of −6.01 eV for Al, in equilibrium with elemental Cu, solid CuO from the Materials Project and solid CuAlO₂ from the Materials Project. These energies put the crystal 34 meV per atom above its competing phases of other formulas, so it is taken as level with them, which narrows the chemical potentials' range or fixes them.", "At a charge of +3 the defect can capture an electron from the conduction-band bottom, which frees 1.38 eV. Its luminescence isn't settled, since with the atoms held the charge of +2 came out below its relaxed state, so these numbers are only for information. The relaxation is −0.52 eV within the cell, and −0.44 eV with the correction for its size, which would put the emission's peak at 1.82 eV. This capture is at the level (+3/+2), 0.65 eV above the valence-band top and 1.38 eV below the conduction-band bottom. That isn't among the levels above, since the state at a charge of +2 misses being stable by 0.15 eV where it comes nearest. In that state, with one unpaired electron and 49% of the atoms' spin on three Cu, one O and one Al, it has 2 O at 1.79 to 1.83 Å, and one Cu atom has moved 1.0 Å away from it.", "At a charge of +2 at least one starting structure didn't settle, or moved atoms too far out for this cell, and is left out. No run was made at a charge of 0, so a deeper state there isn't ruled out. No run was made at a negative charge, since the search stops where PBEsol shows no level of the defect's own for more electrons, so such a state isn't ruled out.", "These further numbers aren't settled. Another state at a charge of +2 isn't counted, since a rearrangement reached the far half of the cell. If it is counted, then by r²SCAN's own states, at +3, +2 and +1, (+3/+2) lies 0.02 eV above the valence-band top, and (+2/+1) lies 0.98 eV above the valence-band top.", "The chemical potentials rest on energies at 0 K in r²SCAN, by our DFT code, of the elements, the host and any competing phases, each relaxed within its symmetry and searched for lower magnetic states in small cells. Those phases were picked from lists of known and predicted crystals by earlier calculations and learned potentials' estimates, so one may have been missed. Unmeasured cells that seem to be only the host with a little of the guest weren't counted."], "on HSE06": ["The defect's levels aren't settled, since at a charge of +2 a rearrangement reached the far half of the cell. Started from the same rearrangement, the perfect supercell gains nothing that matters in PBEsol, so the rearrangement is the defect's own, and reaches too far for this cell. The study goes on without counting those runs of the defect, so none of the numbers below is settled.", "Our DFT code then relaxed the perfect cell and five of the defect's structures in HSE06, on the same lattice. The perfect cell's atoms hardly moved. The valence-band top is the perfect cell's highest level, moved by HSE06's step from its k-point to the true top, and the gap of 2.0 eV is HSE06's by our DFT code.", "At each structure's end our DFT code searched for a lower electronic state, with the net spin free. The atoms were held in that search, so it can miss a state that is lower only once they have moved. For the states that count it found none more than 0.03 eV lower.", "At a charge of +3 the defect was also relaxed from the structure and spin that it has in DD-RSH-CAM, which gave the state that counts, whose gain on relaxing is from there.", "As the Fermi level rises through the gap, the defect's charge goes from +3 to +1, then 0. (+3/+1) lies 0.71 eV above the valence-band top and 1.32 eV below the conduction-band bottom. It takes more than one electron at once (negative U), and there the charge +2 lies 0.74 eV higher. (+1/0) is shallow: no deeper state of its electron was found, and a hydrogen-like model with a calculated band mass of 0.92 free-electron masses binds it by roughly 0.15 eV.", "Counting from the valence-band top, the study from r²SCAN's energies, in the same gap, has (+3/+1) at 0.50 eV; (+1/0) shallow, about 0.15 eV from the conduction-band bottom by a hydrogen-like model.", "At a charge of +3, it has 4 O at 1.81 to 1.85 Å, and one Cu atom has moved 1.5 Å away from it. At a charge of +1, it has 2 O at 1.76 to 1.87 Å, and one Cu atom has moved 0.9 Å away from it.", "The defect's own relaxation in HSE06 gained 0.06 eV at +3, 0.10 eV at +2 and 0.27 eV at +1.", "At a charge of +2 at least one starting structure didn't settle, or moved atoms too far out for this cell, and is left out. No run was made at a charge of 0, so a deeper state there isn't ruled out. No run was made at a negative charge, since the search stops where PBEsol shows no level of the defect's own for more electrons, so such a state isn't ruled out.", "These further numbers aren't settled. Another state at a charge of +2 isn't counted, since a rearrangement reached the far half of the cell before the hybrid's own relaxation. If it is counted, then by HSE06's own states, at +3, +2 and +1, the uncounted state at a charge of +2 misses being stable by 0.17 eV."], "on DD-RSH-CAM": ["The defect's levels aren't settled, since at a charge of +2 a rearrangement reached the far half of the cell. Started from the same rearrangement, the perfect supercell gains nothing that matters in PBEsol, so the rearrangement is the defect's own, and reaches too far for this cell. The study goes on without counting those runs of the defect, so none of the numbers below is settled.", "Our DFT code then relaxed the perfect cell and six of the defect's structures in DD-RSH-CAM, on the same lattice. The perfect cell's atoms hardly moved. The valence-band top is the perfect cell's highest level, moved by DD-RSH-CAM's step from its k-point to the true top, and the gap of 2.3 eV is DD-RSH-CAM's by our DFT code. DD-RSH-CAM's share of exact exchange falls from 100% at short range to 12% at long range, which is the inverse of the crystal's electronic permittivity, and is half way between at 0.3 Å. In our tests DD-RSH-CAM gives Cu₂O its measured gap, but makes those of CuCl, CuBr and CuI 0.5 to 0.8 eV too wide.", "At each structure's end our DFT code searched for a lower electronic state, with the net spin held, since that search didn't finish in the perfect cell. The atoms were held in that search, so it can miss a state that is lower only once they have moved. For the states that count it found none more than 0.03 eV lower.", "At a charge of +3 the defect was also relaxed from the structure and spin that it has in HSE06, which gave no clearly lower state that it holds tightly. At a charge of +2 the defect was also relaxed from the structure and spin that it has in HSE06, which gave no clearly lower state that it holds tightly.", "As the Fermi level rises through the gap, the defect's charge goes from +3 to +2, then +1, then 0. (+3/+2) lies 1.12 eV above the valence-band top and 1.22 eV below the conduction-band bottom. (+2/+1) lies 1.36 eV above the valence-band top and 0.98 eV below the conduction-band bottom. (+1/0) is shallow: no deeper state of its electron was found, and a hydrogen-like model with a calculated band mass of 0.92 free-electron masses binds it by roughly 0.15 eV.", "Counting from the valence-band top, the study from r²SCAN's energies, in HSE06's gap of 2.0 eV, has (+3/+1) at 0.50 eV; (+1/0) shallow, about 0.15 eV from the conduction-band bottom by a hydrogen-like model. That puts (+3/+1) 1.53 eV below HSE06's conduction-band bottom.", "At a charge of +3, it has 4 O at 1.79 to 1.83 Å, and one Cu atom has moved 1.5 Å away from it. At a charge of +2, with one unpaired electron and 31% of the atoms' spin on seven Cu, it has 2 O at 1.75 to 1.79 Å, and one Cu atom has moved 1.0 Å away from it. At a charge of +1, it has 2 O at 1.74 to 1.83 Å, and one Cu atom has moved 0.9 Å away from it.", "The defect's own relaxation in DD-RSH-CAM gained 1.09 eV at +3, 0.29 eV at +2 and 0.37 eV at +1.", "At a charge of +3 the defect can capture an electron from the conduction-band bottom, which frees 1.22 eV. Its luminescence isn't settled, since with the atoms held the charge of +2 came out below its relaxed state, so these numbers are only for information. The relaxation is −0.66 eV within the cell, and −0.71 eV with the correction for its size, which would put the emission's peak at 1.92 eV.", "At a charge of +2 at least one starting structure didn't settle, or moved atoms too far out for this cell, and is left out. No run was made at a charge of 0, so a deeper state there isn't ruled out. No run was made at a negative charge, since the search stops where PBEsol shows no level of the defect's own for more electrons, so such a state isn't ruled out.", "These further numbers aren't settled. Another state at a charge of +2 isn't counted, since a rearrangement reached the far half of the cell before the hybrid's own relaxation. If it is counted, then by DD-RSH-CAM's own states, at +3, +2 and +1, (+3/+2) lies 0.45 eV above the valence-band top, and (+2/+1) lies 0.31 eV below the conduction-band bottom."]}, "run_times": ["HSE06 single point, with a search for lower states, in our DFT code (54 atoms): 450 s on 8 vCPUs (AMD EPYC).", "HSE06 relaxation, with a search for lower states, in our DFT code, 7 runs (54 to 55 atoms): 210 to 2,087 s each on 8 vCPUs (AMD EPYC, Intel Xeon).", "HSE06 band edges of the host in our DFT code (6 atoms): 7 s on 16 vCPUs (AMD EPYC).", "DD-RSH-CAM single point, with a search for lower states, in our DFT code, 2 runs (54 to 55 atoms): 1,386 to 2,666 s each on 8 vCPUs (AMD EPYC).", "DD-RSH-CAM relaxation, with a search for lower states, in our DFT code, 8 runs (54 to 55 atoms): 432 to 2,609 s each on 8 vCPUs (AMD EPYC, Intel Xeon).", "DD-RSH-CAM band edges of the host in our DFT code (6 atoms): 8 s on 16 vCPUs (AMD EPYC)."]}